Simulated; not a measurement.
{"formula": "Cu2AuSbSe4", "space_group": "I-42m", "property": "band gap", "method": {"name": "HSE06, without phonons or spin–orbit coupling, but for the values that name the coupling", "program": "dft", "known_error": "In our tests HSE06 closed several narrow gaps, of up to 0.3 eV, and an optical one of 0.75 eV. A zero can also be false where the real crystal has a lower symmetry."}, "notes": ["The calculation keeps the crystal's symmetry, so it could miss a gap that needs orbitals or charges to order, or atoms to pair.", "The remaining notes are on the crystal's structure and ground state.", "r²SCAN puts Cu's and Ag's filled d levels too high, so such a compound's gap is typically 0.6 to 1.1 eV too narrow, and can close."], "values": {"band_gap_eV": 0.0, "band_gap_with_spin_orbit_eV": 0.0}, "structure": {"cell": {"a": 5.807, "c": 11.374}, "sites": [["Cu", "4d", 0, 0.5, 0.25], ["Au", "2a", 0, 0, 0], ["Sb", "2b", 0, 0, 0.5], ["Se", "8i", 0.2495, 0.2495, 0.1398]], "relaxed_in": "r²SCAN", "starting_structure": "a calculated one from the Alexandria database"}, "ground_state": {"method": "r²SCAN", "program": "dft", "energy_above_hull_meV_per_atom": 69, "band_gap_eV": 0.0, "band_gap_with_spin_orbit_eV": 0.0, "magnetic_order": "none"}, "notes_on_the_results": {"notes": ["The bands touch, cross or nearly do, so any gap is under 0.05 eV.", "The band edges aren't followed once the gap has closed, so how far the bands overlap or have crossed is unknown.", "When HSE06 is made self-consistent with spin–orbit coupling, any gap is still under 0.05 eV."]}, "run_times": {"this_property": ["HSE06 single point with band energies (8 atoms, 75 k-points, bands at 6 k-points): 37 s on 16 vCPUs (Intel Xeon).", "HSE06 single point (8 atoms, 75 k-points): 23 s on 16 vCPUs (Intel Xeon).", "HSE06+SOC single point with band energies (8 atoms, 75 k-points, bands at 1 k-point): 2.1 min on 32 vCPUs (Intel Xeon).", "Together these used 82 vCPU-minutes."]}}